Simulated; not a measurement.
{"formula": "KTlUO4", "space_group": "I4mm", "property": "band gap", "method": {"name": "HSE06, without phonons or spin–orbit coupling, but for the values that name the coupling", "program": "dft", "known_error": "In our three tests on gaps that end in an empty f level, HSE06 without spin–orbit coupling lay 0 to 1.1 eV above the measured optical gap."}, "notes": ["The change that spin–orbit coupling makes to the gap is from HSE06 made self-consistent with it.", "Coordinates of k are in the reciprocal axes of the conventional cell."], "structure": {"cell": {"a": 4.349, "c": 13.534}, "sites": [["K", "2a", 0, 0, 0], ["Tl", "2a", 0, 0, 0.3055], ["U", "2a", 0, 0, 0.6543], ["O", "2a", 0, 0, 0.5126], ["O", "2a", 0, 0, 0.7971], ["O", "4b", 0, 0.5, 0.1524]], "relaxed_in": "r²SCAN", "starting_structure": "a calculated one from the Alexandria database"}, "values": {"band_gap_eV": 3.66, "gap_type": "indirect", "valence_top_at": "Γ", "conduction_bottom_at": "zone-boundary point k = (0.5, 0.5, 0.5)", "least_direct_gap_eV": 3.83, "least_direct_gap_at": "Γ", "band_gap_with_spin_orbit_eV": 3.0, "least_direct_gap_with_spin_orbit_eV": 3.52}, "ground_state": {"method": "r²SCAN", "program": "dft", "energy_above_hull_meV_per_atom": 16, "band_gap_eV": 2.07, "band_gap_with_spin_orbit_eV": 1.55, "magnetic_order": "none"}, "run_times": {"this_property": ["HSE06 single point with band energies, 2 runs (7 atoms): 14 s (32 k-points, bands at 3 k-points) and 4.4 min (64 k-points, bands at 4 k-points) on 16 vCPUs.", "HSE06+SOC single point with band energies (7 atoms, 32 k-points, bands at 3 k-points): 45 s on 16 vCPUs (AMD EPYC).", "Together these used 86 vCPU-minutes."]}}